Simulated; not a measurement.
{"formula": "YZrBi", "space_group": "I4/mmm", "property": "relaxed structure and formation energy", "method": {"name": "r²SCAN+rVV10", "program": "dft", "known_error": "On compounds with a large volume per atom in our tests, it missed measured formation enthalpies by 0.06 eV per atom and volumes by 1.7% on average. Its competing phases and elements may have used any of our builds. Put on one zero, their energies agreed within 0.13 meV per atom in nine of ten, but about one magnetic run in fifty ended in another state."}, "notes": ["A learned potential took the relaxation's first steps, and DFT finished it. No distortion of lower symmetry was looked for, except any that an order of spins or orbitals brings, so the crystal may be unstable against one.", "The values with spin–orbit coupling rest on a further run, with no atom moved and the spins started along c. All the others leave it out. In our tests on four compounds of Pb, formation energies lay 0.12 eV per atom below measured enthalpies on average without the coupling, and 0.03 below with it.", "The hull is built from a list of measured and predicted phases of these elements, in the same method. Most of those were relaxed by a learned potential and then loosely by DFT, which in a few left the potential's cell as it was.", "In our tests the cohesive energies of 22 transition metals missed by 0.4 eV per atom on average, and a compound carries its elements' errors in proportion.", "Without spin–orbit coupling, which lowers free atoms of Tl, Pb, Bi and Po, the cohesive energy is too high.", "The states at the Fermi level are averaged over about 0.1 eV.", "The formation energy is relative to hcp Y (ferromagnetic in r²SCAN+rVV10, unlike the real metal; the moments lower that metal by about 40 meV per Y atom), ω-Zr (lower in r²SCAN+rVV10 than its usual form) and rhombohedral Bi.", "Our list of phases has no other structure of this formula, so none was compared."], "caution": "Some of these results are doubtful; see the notes after them.", "structure": {"cell": {"a": 4.318, "c": 16.908}, "sites": [["Y", "4e", 0, 0, 0.176], ["Zr", "4c", 0, 0.5, 0], ["Bi", "4e", 0, 0, 0.3657]], "relaxed_in": "r²SCAN+rVV10", "before_relaxation": {"source": "a calculated one, made by putting other elements into a structure from the Materials Project or the Crystallography Open Database and relaxing it with the learned potential PET-OMat", "space_group": "I4/mmm", "cell": {"a": 4.353, "c": 16.89}, "sites": [["Y", "4e", 0, 0, 0.1751], ["Zr", "4c", 0, 0.5, 0], ["Bi", "4e", 0, 0, 0.3653]]}}, "values": {"formation_energy_eV_per_atom": -0.707, "energy_above_hull_meV_per_atom": 53, "cohesive_energy_eV_per_atom": 5.0, "band_gap_eV": 0.0, "states_at_fermi_level_per_eV_per_atom": 0.8, "unenhanced_sommerfeld_coefficient_mJ_per_K2_per_mol_of_atoms": 1.89, "density_g_per_cm3": 8.2, "volume_Å3_per_atom": 26.27, "magnetic_order": "antiferromagnetic", "kind_of_order_is_decided_in_this_method": true, "net_moment_μB_per_formula_unit": 0.0, "formation_energy_with_spin_orbit_eV_per_atom": -0.679, "band_gap_with_spin_orbit_eV": 0.0, "states_at_fermi_level_with_spin_orbit_per_eV_per_atom": 0.81, "dimensions_of_bonding": 3, "is_polar": false, "nearest_neighbours_Å": {"Zr–Zr": 3.05, "Y–Bi": 3.13, "Zr–Bi": 3.13}, "neighbours": {"Y": "5 Bi (4 at 3.13 and 1 at 3.21 Å), 4 Zr at 3.68 Å and 4 Y at 3.95 Å", "Zr": "4 Zr at 3.05 Å, 4 Bi at 3.13 Å and 4 Y at 3.68 Å [distorted cuboctahedron]", "Bi": "4 Zr at 3.13 Å and 5 Y (4 at 3.13 and 1 at 3.21 Å)"}, "lowest_mixture_of_other_formulas": [{"formula": "YBi", "space_group": "Fm-3m", "share_of_atoms": 0.667, "formation_energy_eV_per_atom": -1.141, "structure_is_from": "the Materials Project"}, {"formula": "Zr", "share_of_atoms": 0.333}], "energy_above_that_mixture_meV_per_atom": 53}, "notes_on_the_results": {"notes": ["The relaxed crystal is itself among the listed phases, one built by analogy with a form of YZrSb.", "DFT often gives a metal weak moments that the real one lacks, so this one's may not be real.", "In its magnetic order, a distortion strains the crystal by up to 0.2%, which is averaged out in the structure that is given."]}, "run_times": {"relaxation_and_ground_state": ["r²SCAN+rVV10 single point, 9 runs (6 atoms): from 11 s (400 k-points, light settings) to 31 s (576 k-points, spin-polarised) on 4 vCPUs, summing to 3.2 min.", "r²SCAN+rVV10 single point, 7 runs (spin-polarised): from 12 s (6 atoms, 400 k-points, light settings) to 2.1 min (12 atoms, 288 k-points) on 16 vCPUs (Intel Xeon), summing to 4.5 min.", "r²SCAN+rVV10 relaxation, 2 runs (6 atoms, 243 k-points, spin-polarised, 5 steps): 31 to 42 s each on 4 vCPUs (Intel Xeon).", "r²SCAN+rVV10 relaxation (12 atoms, 288 k-points, spin-polarised, 4 steps): 71 s on 16 vCPUs (AMD EPYC).", "r²SCAN+rVV10 single point with band energies (12 atoms, 288 k-points, bands at 225 k-points, spin-polarised): 91 s on 16 vCPUs (AMD EPYC).", "r²SCAN+rVV10 single point with density of states (12 atoms, 80 k-points, 640-point k-mesh for the density of states, spin-polarised): 4.9 min on 4 vCPUs (Intel Xeon Platinum 8259CL).", "r²SCAN+rVV10+SOC single point with density of states (12 atoms, 80 k-points, 640-point k-mesh for the density of states): 96 s on 16 vCPUs (AMD EPYC).", "Together these used 3.0 vCPU-hours."]}}